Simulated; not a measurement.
{"material": "amorphous Hf₆₂La₂₄Al₁₄ oxide", "family": "optical oxide films and glasses", "design": {"base": "Hf", "second": "Al", "second_percent": 14, "third": "La", "third_percent": 24, "fourth": null, "fourth_percent": 0}, "nominal_atomic_percent": {"Al": 4.98, "Hf": 22.06, "La": 8.54, "O": 64.41}, "method": "One cell of this glass, which learned potentials quenched from the melt and DFT then relaxed. One cell's values scatter about the glass's. Springs kept the hot anions from pairing. So fast a quench leaves more disorder than a real glass has, and the composition may really crystallise or unmix. VASP then calculated the cells in r²SCAN+rVV10 at one k-point, without spin. A cell counts as relaxed if no force is over 0.15 eV/Å. A learned potential proposes how the ions follow a strain or a field, and directions in which it slides are pinned. That can leave one cell's modulus a fifth too high. The moduli are Voigt's averages, an upper bound. Neighbours are counted within 1.32 times the cation's usual distance to its three nearest anions, and their means are over the cations. The mean bond length averages each kind of bond's median. The formation energy is from the elements' crystals and molecules, whose runs had their own cutoff and k-meshes, with no correction. The electrons' responses are plain r²SCAN's. The spectrum is of independent electrons on a finer mesh, with the empty bands raised by HSE06's shift. Tauc's line is fitted where α is 30,000 to 200,000 per cm, and no gap is given where it ends well below the cells' lowest transitions. The index is at 633 nm, from ε∞ in a finite field, with that spectrum's dispersion.", "check_against_measurements": {"summary": "Against measurements on dense films and bulk glasses of oxides and oxynitrides, this method's mean error, and its root-mean-square error in a change, were: density 1% low and 5% (45 cases); Young's modulus 18% low and 21% (29 cases); index 1% high and 3% (34 cases); dielectric constant κ 3% low and 37% (76 cases); Tauc gap 13% low and 23% (31 cases, and 1 with no value). Over amorphous materials of all sorts, they were 1% high and 2% for 50 bond lengths, and 1% high and 13% for 53 coordination numbers. No formation energy or thermal conductivity was compared.", "properties": {"density": {"bar": "met", "least_change_taken_as_resolved": "12%"}, "Young's modulus": {"bar": "missed, with an error in a change of 21% (23% among films), against a bar of 11% and 64% for predicting no change", "least_change_taken_as_resolved": "26%"}, "refractive index": {"bar": "missed, with an error in a change of 4.1% among films, against a bar of 3.5% and 19% for predicting no change", "least_change_taken_as_resolved": "7%"}, "dielectric constant κ": {"bar": "missed, with an error in a change of 37% (45% among films), against a bar of 15% and 90% for predicting no change", "least_change_taken_as_resolved": "57%"}, "Tauc gap": {"bar": "missed, with an error in a change of 23%, against a bar of 9% and 39% for predicting no change", "least_change_taken_as_resolved": "26%"}, "mean bond length": {"bar": "missed, with an error in a change of 2.7% among films, against a bar of 2% and 22% for predicting no change", "least_change_taken_as_resolved": "4%"}, "mean coordination number": {"bar": "missed, with an error in a change of 13% (15% among films), against a bar of 10% and 69% for predicting no change", "least_change_taken_as_resolved": "17%"}}}, "atoms_in_the_cell": {"Al": 5, "Hf": 22, "La": 9, "O": 65}, "density_g_per_cm3": 7.391, "youngs_modulus_gpa": 102.082, "mean_coordination": 5.972, "mean_bond_length_angstrom": 2.168, "formation_energy_ev_per_atom": -3.672, "bulk_modulus_gpa": 106.833, "shear_modulus_gpa": 38.069, "failures": [], "structure_from_the_learned_potential": {"cubic_cell_side_angstrom": 11.285, "positions_angstrom": {"Al": [[0.313, 6.738, 5.617], [4.009, 0.798, 2.648], [2.336, 4.837, 5.81], [2.08, 2.492, 7.81], [4.859, 9.235, 8.132]], "Hf": [[7.187, 2.526, 2.606], [10.818, 8.804, 7.595], [5.255, 8.649, 1.899], [3.476, 6.963, 10.708], [10.363, 3.866, 6.914], [8.838, 0.654, 5.681], [7.37, 4.464, 5.755], [2.042, 10.23, 9.54], [10.415, 7.392, 1.185], [10.016, 4.514, 3.681], [6.916, 5.66, 0.265], [2.312, 9.249, 2.151], [7.738, 7.151, 3.042], [9.149, 5.865, 9.216], [10.752, 0.548, 8.497], [4.679, 2.729, 5.298], [4.875, 2.95, 0.227], [2.586, 7.458, 7.819], [1.901, 2.137, 0.06], [10.943, 10.814, 0.202], [0.966, 5.037, 10.149], [10.738, 9.666, 3.955]], "La": [[8.017, 10.597, 2.44], [2.573, 10.918, 5.998], [0.526, 1.398, 3.208], [4.603, 7.115, 4.947], [9.441, 2.702, 0.105], [5.675, 1.225, 8.36], [5.336, 5.217, 8.397], [7.895, 9.104, 9.956], [1.908, 5.103, 2.407]], "O": [[3.64, 2.065, 7.024], [5.912, 3.434, 6.826], [7.212, 0.883, 6.757], [3.463, 5.852, 6.761], [2.63, 5.796, 9.179], [0.527, 3.639, 3.67], [10.527, 5.398, 5.533], [5.296, 1.791, 1.987], [1.75, 6.185, 4.81], [1.3, 0.906, 7.555], [6.359, 8.501, 3.694], [0.538, 8.357, 2.365], [0.678, 6.894, 7.358], [6.038, 6.692, 1.895], [10.872, 5.842, 2.468], [10.729, 4.495, 8.835], [3.175, 3.734, 0.788], [1.582, 9.352, 7.448], [7.832, 1.155, 3.936], [8.163, 5.573, 4.123], [2.483, 1.338, 1.974], [0.594, 3.826, 0.37], [10.941, 8.344, 5.509], [1.581, 10.07, 0.37], [4.205, 10.352, 2.455], [3.744, 10.605, 8.491], [6.341, 9.993, 8.562], [6.767, 9.305, 0.811], [4.538, 7.642, 8.871], [3.775, 1.446, 10.757], [9.606, 0.547, 10.174], [9.38, 7.77, 8.446], [9.06, 3.372, 2.368], [6.26, 3.477, 4.257], [9.32, 8.337, 2.901], [1.277, 3.713, 6.709], [10.641, 6.381, 10.624], [1.009, 0.677, 10.067], [9.765, 9.134, 0.256], [1.643, 10.239, 3.807], [6.256, 6.06, 6.175], [2.165, 8.245, 9.663], [3.492, 7.777, 2.961], [10.978, 0.241, 4.993], [4.992, 5.612, 10.82], [4.001, 1.051, 4.431], [3.818, 8.58, 0.504], [8.499, 6.584, 1.221], [9.802, 10.532, 7.281], [9.927, 1.961, 7.371], [3.413, 4.069, 4.657], [1.868, 6.295, 0.412], [5.675, 3.166, 9.661], [6.539, 3.892, 1.146], [8.867, 10.194, 4.652], [7.311, 6.753, 9.79], [7.905, 1.271, 1.164], [10.42, 10.814, 2.258], [9.126, 3.254, 5.292], [0.035, 1.443, 0.917], [8.55, 4.819, 7.475], [11.253, 9.878, 9.33], [4.021, 8.711, 6.579], [8.36, 4.561, 10.524], [1.861, 3.169, 9.421]]}}, "structure_relaxed_by_dft": {"cubic_cell_side_angstrom": 11.258, "positions_angstrom": {"Al": [[0.297, 6.721, 5.619], [3.997, 0.784, 2.644], [2.336, 4.826, 5.798], [2.071, 2.488, 7.8], [4.851, 9.217, 8.103]], "Hf": [[7.168, 2.507, 2.592], [10.778, 8.782, 7.572], [5.251, 8.613, 1.887], [3.455, 6.948, 10.674], [10.344, 3.854, 6.905], [8.822, 0.665, 5.673], [7.364, 4.437, 5.735], [2.038, 10.229, 9.505], [10.397, 7.37, 1.171], [10.001, 4.494, 3.673], [6.895, 5.65, 0.259], [2.32, 9.211, 2.125], [7.737, 7.129, 3.034], [9.118, 5.845, 9.18], [10.709, 0.539, 8.479], [4.666, 2.73, 5.282], [4.858, 2.963, 0.231], [2.57, 7.446, 7.788], [1.886, 2.14, 0.064], [10.915, 10.789, 0.203], [0.958, 5.035, 10.132], [10.73, 9.636, 3.942]], "La": [[8.002, 10.555, 2.449], [2.539, 10.897, 5.964], [0.526, 1.388, 3.199], [4.602, 7.09, 4.935], [9.421, 2.705, 0.112], [5.637, 1.222, 8.356], [5.339, 5.228, 8.366], [7.884, 9.085, 9.918], [1.914, 5.119, 2.425]], "O": [[3.621, 2.084, 7.003], [5.893, 3.438, 6.802], [7.19, 0.888, 6.735], [3.462, 5.83, 6.756], [2.618, 5.787, 9.157], [0.543, 3.631, 3.683], [10.493, 5.379, 5.526], [5.274, 1.782, 1.975], [1.745, 6.19, 4.823], [1.3, 0.896, 7.568], [6.358, 8.489, 3.673], [0.544, 8.336, 2.355], [0.655, 6.872, 7.362], [6.036, 6.664, 1.898], [10.845, 5.832, 2.468], [10.697, 4.474, 8.821], [3.154, 3.744, 0.798], [1.57, 9.325, 7.421], [7.813, 1.147, 3.931], [8.156, 5.548, 4.111], [2.479, 1.322, 1.958], [0.579, 3.818, 0.378], [10.912, 8.326, 5.501], [1.576, 10.05, 0.363], [4.204, 10.312, 2.455], [3.742, 10.587, 8.452], [6.325, 9.984, 8.552], [6.759, 9.259, 0.798], [4.522, 7.629, 8.848], [3.763, 1.457, 10.717], [9.575, 0.542, 10.159], [9.349, 7.753, 8.438], [9.048, 3.341, 2.372], [6.252, 3.458, 4.239], [9.318, 8.309, 2.906], [1.273, 3.706, 6.7], [10.61, 6.372, 10.588], [0.988, 0.681, 10.051], [9.737, 9.109, 0.259], [1.646, 10.223, 3.784], [6.26, 6.05, 6.145], [2.172, 8.242, 9.63], [3.478, 7.703, 2.926], [10.992, 0.231, 5.011], [4.964, 5.582, 10.805], [3.975, 1.049, 4.42], [3.798, 8.562, 0.503], [8.483, 6.575, 1.209], [9.746, 10.503, 7.269], [9.905, 1.952, 7.345], [3.425, 4.092, 4.633], [1.838, 6.303, 0.41], [5.686, 3.162, 9.643], [6.536, 3.879, 1.142], [8.871, 10.171, 4.641], [7.273, 6.727, 9.753], [7.881, 1.255, 1.155], [10.39, 10.795, 2.257], [9.111, 3.228, 5.278], [0.035, 1.439, 0.918], [8.531, 4.806, 7.452], [11.231, 9.854, 9.298], [4.01, 8.695, 6.55], [8.341, 4.558, 10.503], [1.852, 3.17, 9.406]]}}, "run_times": ["melt and quench on the learned potential PET-MAD-S 1.6 (with VASP's single points, to correct its pressure), 6 runs (96 to 104 atoms): 6,024 to 8,509 s each on 4 vCPUs (AMD EPYC).", "r²SCAN+rVV10 relaxation in VASP, 6 runs (96 to 104 atoms): 339 to 832 s each on 16 vCPUs (AMD EPYC, Intel Xeon).", "r²SCAN response to a field in VASP, 4 runs (96 to 104 atoms): 1,770 to 3,020 s each on 16 vCPUs (AMD EPYC, Intel Xeon).", "r²SCAN+rVV10 force constants in VASP, 4 runs (96 to 104 atoms): 714 to 1,196 s each on 16 vCPUs (AMD EPYC, Intel Xeon).", "r²SCAN+rVV10 elastic constants in VASP, 6 runs (96 to 104 atoms): 1,048 to 2,717 s each on 16 vCPUs (AMD EPYC, Intel Xeon).", "HSE06 levels in VASP, 4 runs (96 to 104 atoms): 224 to 409 s each on 16 vCPUs (Intel Xeon).", "r²SCAN optical spectrum in VASP, 4 runs (96 to 104 atoms): 770 to 1,151 s each on 16 vCPUs (AMD EPYC, Intel Xeon)."]}